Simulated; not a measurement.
{"formula": "CdPtGeO5", "space_group": "C2/c", "property": "point defect", "of": {"defect": "Al on Ge's site"}, "method": {"name": "r²SCAN supercell at one k-point, searched from several starting structures in PBEsol, relaxed in VASP, given its energies by single points in our DFT code, corrected for its size, and set against HSE06's band edges", "program": "VASP 6.6.1 for the supercells' structures, with our DFT code for their energies, our DFT code for the band edges and the permittivity, and pydefect 0.10.1 for the correction", "known_error": "Twenty-four acceptors' levels were 0.26 eV from measured ones on average, and mostly too deep; formation energies were 0.5 eV off for Schottky and Frenkel pairs, nearly all in halides, and a like calculation of neutral oxygen vacancies was 0.8 eV off. All those tests but the oxygen vacancies' had VASP's energies for the supercells, and not our DFT code's. The cells weren't relaxed again in our DFT code, which would usually change the energies only slightly."}, "notes": ["Charges from +1 to −1 were calculated, in a supercell of 80 atoms whose images lie 10.1 Å apart. There, at one mean-value k-point, away from Γ, VASP relaxed eight defect structures with PBEsol, and then, with r²SCAN, the best at each charge that the defect held. A relaxation stops, often at its first step in the second functional, once it is predicted to gain under 4 meV more in the first or 8 meV in the second, and that gain is counted. One that runs out of steps may have up to 50 meV left. The size correction (after Kumagai and Oba) uses a static permittivity of 9.5 to 16.1 by axis.", "This method can miss carriers that trap themselves on low-spin Co in its oxides, so it may miss one on Pt here, and a shallow level may in truth be deep.", "Only the nearest neighbours are listed, so longer bonds may be left out.", "The remaining notes are on the crystal's structure and ground state.", "The gap of an oxide of Zn, Cd, In or tetravalent Sn in r²SCAN is often half the real one."], "caution": "Some of these results are doubtful; see the notes after them.", "values": {"host_band_gap_eV": 2.36, "stable_charges": [0, -1], "transition_levels": [{"charges": "0/-1", "above_valence_band_eV": 0.16, "below_conduction_band_eV": 2.2, "kind": "shallow acceptor"}], "formation_energy_with_fermi_level_at_valence_band_top_eV": {"0": 1.23, "-1": 1.39}, "formation_energy_with_fermi_level_in_mid_gap_eV": 0.21, "growth_for_these_energies": {"chemical_potentials_from_elements_at_0_K_eV": {"Al": -8.03, "Ge": -4.68}, "in_equilibrium_with": ["the phases into which the crystal would decompose, in its place", "solid GeO₂ from the Materials Project", "solid Cd₂Ge₃O₈ from Alexandria", "solid Cd₂Pt₃O₈ (structure by analogy)", "solid CdPt₃O₆ from the Materials Project", "solid Cd₃Al₂Ge₃O₁₂ from the Materials Project"]}}, "structure": {"cell": {"a": 6.69, "b": 8.858, "c": 7.206, "beta": 114.86}, "sites": [["Cd", "4e", 0, 0.3355, 0.25], ["Pt", "4a", 0, 0, 0], ["Ge", "4e", 0, 0.6848, 0.25], ["O", "4e", 0, 0.0933, 0.25], ["O", "8f", 0.1149, 0.2054, 0.6159], ["O", "8f", 0.1835, 0.4458, 0.9252]], "relaxed_in": "r²SCAN", "starting_structure": "a calculated one from the Alexandria database"}, "ground_state": {"method": "r²SCAN", "program": "our DFT code", "energy_above_hull_meV_per_atom": 38, "magnetic_order": "none"}, "notes_on_the_results": {"notes": ["Aligned by the mean electrostatic potential, HSE06's valence-band top lies 0.92 eV below r²SCAN's, and its conduction-band bottom 0.48 eV above r²SCAN's, whose gap is 0.97 eV with the supercell's settings. These values leave out spin–orbit coupling, which widens the ground state's gap by 0.07 eV. Unless it is said below, a deep level stays put while those edges move, so its depth changes by that edge's shift.", "The formation energies and levels are from single points in our DFT code with r²SCAN, at the same k-point, on the structures that VASP relaxed: the perfect cell's and the defect's at a charge of −1. The elements' energies are our DFT code's too, as the chemical potentials are. The structures, the spins, the orbitals that decide which states count and the band masses are VASP's. So are r²SCAN's own gap and band edges above.", "The level (0/−1) is shallow: no deeper state of its hole was found by a search that began in PBEsol, and a hydrogen-like model with a calculated band mass of 1.6 free-electron masses binds it by roughly 0.16 eV.", "At a charge of −1, it has 4 O at 1.75 Å, where Ge had 4 O at 1.77 Å.", "By these energies the crystal can't form from O₂ at 1000 K and 1 bar (−1.10 eV for O), so, of the growths that its competing phases allow, the one that needs the least of that gas is taken, whether or not it is the best. These energies put the crystal 38 meV per atom above its competing phases of other formulas, so it is taken as level with them, which narrows the chemical potentials' range or fixes them.", "With the Fermi level less than 0.97 eV below the conduction-band bottom its energy is below zero, so it would form until it had pushed the Fermi level back."]}, "run_times": {"this_property": ["Our DFT code, r²SCAN single point (16 atoms, 48 k-points): 11 s on 4 vCPUs (Intel Xeon).", "Our DFT code, HSE06 single point with band energies (16 atoms, 84 k-points, bands at 4 k-points): 83 s on 16 vCPUs (AMD EPYC).", "Our DFT code, r²SCAN single point with band energies (16 atoms, 120 k-points, bands at 4 k-points): 18 s on 4 vCPUs (Intel Xeon).", "Our DFT code, r²SCAN DFPT Γ-point phonons, permittivity and Born charges with their ground state (16 atoms, 144 k-points, further k-points of its own for the field's response): 2.0 min on 16 vCPUs (AMD EPYC).", "pydefect, finite-size charge corrections, 7 runs: 2 to 3 s each on 4 vCPUs (Intel Xeon), summing to 17 s.", "Our DFT code, r²SCAN single point, 2 runs (80 atoms, 1 k-point): 49 s and 50 s (charged cell) on 4 vCPUs (Intel Xeon).", "Its runs, timed or not, include those on the perfect crystal, and any on an element, but not those behind its hull of competing phases."]}}